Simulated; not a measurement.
{"formula": "ScCrAl5", "space_group": "P4/mmm", "property": "orbital make-up of the electronic states", "method": {"name": "r²SCAN, with Löwdin's projections of the states", "program": "our DFT code", "known_error": "In our tests on 61 crystals, our DFT code and VASP agreed within 0.05 eV on a centre and 1 point on a share nine times in ten, but another choice of orbitals often changes a share by 10 to 60% of itself, and typically moves a centre by 0.1 eV, or by 0.3 for an early metal's d and 0.7 for a metal's p."}, "notes": ["Our DFT code projects the states on free atoms' orbitals, made orthogonal by Löwdin's method, and our own script averages over energy, so counts and shares are approximate.", "A shell's centre is the mean energy of the middle 80% of its filled states, over all its element's atoms, and its marks are the means around their 10% and 90% points. Its count includes its share of the bonds, so a formally empty shell has one too.", "Energies are from the Fermi level, and states are counted down to −17 eV. A shell may have gaps between its marks, so its centre is a mean and needn't be a level. Weight in a distant band can pull a mark far out, and the centre too.", "Densities of states are of both spins, and are converged to about 5%, except beside narrow peaks and in dips. Those at the Fermi level are averaged over about 0.1 eV, so beside a steep edge they take in its tail.", "The rest of the states lies in shells that aren't named, such as most elements' outer s, or in no orbital, as between the atoms. Most metals' empty p shells aren't projected on, so their neighbours' counts and shares take in part of that weight.", "The d shell of Sc is wide enough to take in part of the neighbours' states, so its weight in the filled states and at the Fermi level can be too high.", "The remaining notes are on the crystal's structure and ground state.", "r²SCAN puts the magnetic metals Cr, Fe and Co too low in energy beside many of their compounds, so one that has been made can seem unstable, most of all where that element is among its competing phases.", "r²SCAN can give a metal moments that are too large, or that the real one lacks, and can choose the wrong order."], "caution": "The crystal's structure or ground state is in some doubt; see the notes after the results.", "structure": {"cell": {"a": 4.289, "c": 6.613}, "sites": [["Sc", "1a", 0, 0, 0], ["Cr", "1b", 0, 0, 0.5], ["Al", "1c", 0.5, 0.5, 0], ["Al", "4i", 0, 0.5, 0.2919]], "relaxed_in": "r²SCAN", "starting_structure": "a calculated one from the Alexandria database"}, "values": {"filled_shells": {"Sc 3d": {"electrons_per_atom": 2.1, "centre_eV": -2.16, "lower_mark_eV": -5.3, "upper_mark_eV": -0.5}, "Cr 3d": {"electrons_per_atom": 5.3, "centre_eV": -2.18, "lower_mark_eV": -4.0, "upper_mark_eV": -0.8}, "Al 3p": {"electrons_per_atom": 2.2, "centre_eV": -3.39, "lower_mark_eV": -7.2, "upper_mark_eV": -0.9}}, "states_at_the_fermi_level_per_eV_per_atom": 0.37, "mean_states_per_eV_per_atom_in_ranges_from_the_fermi_level": {"−1.5 to 0 eV": 0.42, "−0.3 to 0 eV": 0.38, "0 to 0.3 eV": 0.36, "0 to 1.5 eV": 0.51}, "shares_at_the_fermi_level_percent": {"Al 3p": 44, "Cr 3d": 29, "Sc 3d": 15, "the rest": 12}, "states_at_the_fermi_level_per_eV_per_atom_of_its_element": {"Sc 3d": 0.4, "Cr 3d": 0.76, "Al 3p": 0.23}}, "ground_state": {"method": "r²SCAN", "program": "our DFT code", "energy_above_hull_meV_per_atom": 109, "magnetic_order": "antiferromagnetic"}, "notes_on_the_results": {"notes": ["Within 1.5 eV of the Fermi level the density of states, per eV and atom and averaged over about 0.1 eV, is highest (0.77) at the lower end of that range. Within 1.5 eV of the Fermi level it is lowest (0.23) at +0.45 eV.", "The remaining notes are on the crystal's structure and ground state.", "Against the structure on which the magnetic orders were first compared, the lowest one's relaxation strains the crystal by up to 2.3%."]}, "run_times": {"this_property": ["Our DFT code, r²SCAN single point with density of states (14 atoms, 192 k-points, 1,125-point k-mesh for the density of states, spin-polarised): 20 s on 16 vCPUs (Intel Xeon)."]}}